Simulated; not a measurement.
{"title": "A matched pair for the selective deposition of In₂O₃: InMe₃, with BuSH as the inhibitor, on TiN(100) and on SiO₂", "precursor": "InMe₃ [trimethylindium]", "inhibitor": "BuSH [butanethiol]", "co-reactant": "H₂O [water]", "series": ["Selective deposition: each precursor, after BuSH [butanethiol], on two surfaces. The first is bare TiN(100), and the second is amorphous SiO₂ with 4.1 OH per nm²"], "method": "Plane-wave PAW DFT, on periodic slabs. Learned potentials quenched any glass and proposed the poses and paths, and r²SCAN+rVV10 refined the lowest, so it gives the structures, bond lengths and charges. The other functionals' energies are single points on those structures, with hybrids only where the slab has a gap. A lower pose or path may exist, and only a few sorts of first reaction were searched. On a layer those were up to three sorts at what is left of the surface, and one attack on the inhibitor.", "known_errors": "Such calculations failed our test of whether they predict a measured selectivity. A kinetic rule, which we fixed beforehand, turned their energies into a call of growth on one surface, on the other, or with no selectivity. It was right for 22 of 50 published cases (44%), where always saying “no selectivity” is right for 25. Of the 25 selective cases it got 6 and had 3 backwards, and it called 9 of the other 25 selective. Where all the functionals agreed it was right for 19 of 38. On 24 further cases it got 11, as does that same guess. This tests the slabs, the energies and that rule together, and says nothing of any one energy's accuracy. The simpler comparisons of rates that are given here weren't tested themselves, and neither they nor the methods' agreement should be read as a forecast of whether or where a film grows. Each surface is one small, ideal patch, which is taken to stay as it is. A rate is that of the most reactive site that was found, however scarce, so a face with few such sites can seem as reactive as one with many. Steps, grain boundaries, dirt, later reactions, the precursor's decomposition in the gas and the growth of nuclei are left out, so a ratio of first steps' rates isn't a film's selectivity. This method's transition states missed our check against measurements: r²SCAN+rVV10 put 18 of 19, mostly of small molecules on silicon and metals, lower against the gas than experiments do, and was off by 0.38 eV on average (76% of their mean size, or 3.7 decades in a rate at 250 °C), and rev-vdW-DF2 by 0.30 eV (59%). A second check judged r²SCAN+rVV10's mean errors by pass marks that we fixed beforehand. Its measurements are mostly of small molecules, and its desorptions mostly of weakly bound ones, near 200 K. The 55 free-energy barriers to desorption from metals were 22% off, mostly too high, which passes, but is no better than guessing one value for all (rev-vdW-DF2 was 30% off, mostly too low, and misses). Without Au and Ag r²SCAN+rVV10's error is 32%, which would miss. The 31 on bare oxides and graphite were 18% off, which passes (rev-vdW-DF2 was 29% off, and misses). The 20 prefactors of desorption were 1.5 decades off, mostly too high, which only just passes, but is no better than guessing one value for all. The 16 free-energy barriers to a first reaction on metals were 26% off, mostly too low, which misses (rev-vdW-DF2 was 26% off, mostly too low, and misses). The 14 free-energy barriers to a layer's decomposition on metals were 51% off, mostly too high, which misses, and is no better than guessing one value for all (rev-vdW-DF2 was 50% off, and misses). The worst was four times too high, in a perfect layer that left its fragments no free site, and 3 more layers gave no value. The 10 chances that a precursor reacts at a collision were 4.2 decades off, too high in 8, which misses, and is no better than guessing one value for all (rev-vdW-DF2 was 4.0 decades off, too high in 8, and misses). About half of those references are our estimates from the dose that saturates a face, whereas the calculation is for its best site. The 12 chances that H₂ or CH₄ reacts at a collision with a metal were 1.6 decades off, too high in 12, which passes (rev-vdW-DF2 was 1.0 decades off, too high in 10, and passes). The 43 full layers' densities were 27% off, which misses. On metals the outcome was right for 42 of 43 molecules that react on heating, and 18 of 27 that leave whole, which misses. Another 5 of its slowest cases hadn't ended. No rate was checked for a precursor of Mo, Ru or Hf, on a native oxide, or for any precursor on a layer. The SiO₂ slab isn't in its lowest form. The values here count from the slab as it was prepared, unless they say otherwise.", "definitions": "Energies are electronic ones, in eV, with no zero-point term. A binding energy, a top and a reaction energy count from the surface and the molecule apart, and are negative where they lie lower. A reaction's top is its highest saddle, or what stands in for one, and its products may lie higher still. Its barrier is that top above the whole molecule's bound state, as it's given. No barrier was searched between that state and the gas or a path's start, so the desorption barrier is taken as the binding's size. A reaction's values are those of the site where its path was followed, and its product may lie lower at another. A table of the fastest reaction's rates takes each method's own fastest at each temperature. But on a layer each reaction's way in from the gas was followed too, and gives the top where it's the harder step. A layer's loss counts from the intact layer, with any co-reactant apart. It's that of one of the better-held molecules, so a weaker one may go sooner, and the last ones later. A method that has no value for it is given r²SCAN+rVV10's in the fates. Those and the uptakes are a freshly dosed layer's, before any co-reactant. A star marks what is bound to the surface, and ·H a molecule or ligand that has taken up a hydrogen.", "rates": {"about": "Rates are by transition-state theory, from each named method's energies on r²SCAN+rVV10's structures, with a value for each temperature. The spread is the range of the methods' logarithms. rev-vdW-DF2 and optB88-vdW are close kin, so their agreement shows little. Gases are ideal, with their translation, rigid rotation, symmetry number and spin. Calculated vibrations are r²SCAN+rVV10's harmonic ones, of the whole molecule and of the surface's light atoms that it engages. A small imaginary one counts as real, and any under 50 cm⁻¹ is raised to that. Estimated vibrations come from a rule of ours, which turns a gas's rigid motions into soft vibrations and is fitted to calculated ones, so their prefactors are only typical ones. On 919 calculated states, most of them outside that fit, it misses the free energy's thermal part by 12% on average (about 13-fold in a rate at 280 °C), and by far more with bulky ligands, so it's shifted to match a like calculated state where there is one. For a bulky precursor that is bonded or reacting on an insulator's layer, that shift instead comes from fits of ours to how tightly its structure is held, made on about 4,000 calculated states. With each face left out in turn, they miss those states' thermal part by 5% on average (about threefold in a rate at 250 °C). They're less sure in the most crowded states, and at a top that is no saddle. On a conductor's layer the same fits are used, and are less sure, since they were made on insulators. They're corrected there by half of their mean miss on the clean face, for that precursor or else for others. Every site is taken to cover 0.2 nm², to match the calculated one, to ignore its neighbours and to trap each molecule that strikes it while it's empty. Desorption follows from that by detailed balance. “At once” marks a constant over kT/h, about 10¹³ s⁻¹, where this theory fails and no spread is given. A reaction's rate is how fast an unreacted site is converted for good, if that were its only reaction. A product can fall back until its by-product leaves, or until a further step uses it up, which is assumed to take a second. Only the time that a site spends unreacted is counted, so a rate can exceed that step's. A layer's group that leaves as a molecule counts as lost only once it's in the gas. An H atom that splits off an arriving molecule on a metal is assumed not to return. The rate includes the wait for a molecule, so it can't exceed the collisions, and methods that all reach that limit may still differ on the barrier. Tunnelling, other conformers and a weakly bound molecule's free gliding are left out, so the spread isn't the whole error. These are single steps on an ideal face, and not rates of growth.", "celsius": [150, 250, 350], "pressures_Pa": {"precursor": 10, "inhibitor": 100, "co-reactant": 100}}, "surfaces": {"TiN(100)": {"is": "bare TiN(100)", "work_function_eV": {"r²SCAN+rVV10": 2.79}}, "SiO₂": {"is": "amorphous SiO₂ with 4.1 OH per nm²", "note": "This is one patch of 1.5 nm² of one glass, whose sites differ from each other and from other patches'. It has strained small rings, and hollows about 5 Å deep.", "slab's_band_edges_from_the_vacuum_eV": {"r²SCAN+rVV10": {"highest_filled": -8.15, "lowest_empty": -1.93}, "HSE06-D3(BJ)": {"highest_filled": -9.09, "lowest_empty": -1.75}}}}, "precursor_on_the_clean_surfaces": {"TiN(100)": {"cell": "1.16 nm², 104 atoms before the gas, 3×3 k-points and 510 eV", "whole_molecule": {"held_by": "1 bond between its In and the face's N", "shortest_distances_Å": {"its In to the face's N": 2.33}, "bader_charge_of_the_bound_molecule_e": -0.14, "binding_energy_eV": {"r²SCAN+rVV10": -1.48, "rev-vdW-DF2": -1.13, "optB88-vdW": -1.27, "spread": "0.35 eV (24%)"}, "vibrations": "calculated", "desorption": {"log10_prefactor_per_second_at_250_C": 18.1, "log10_rate_constant_per_second": {"r²SCAN+rVV10": [1.6, 4.8, 6.9], "rev-vdW-DF2": [5.8, 8.2, 9.8], "optB88-vdW": [4.2, 6.8, 8.6], "spread": [4.2, 3.4, 2.9]}}}, "fastest_reaction_by_r²SCAN+rVV10_at_250_C": {"equation": "InMe₃ → InMe₂* + Me*", "doubts": ["Some of these results are doubtful; see the notes after them."], "sort": "scission of its In–Me bond", "lengths_at_its_top_Å": {"In–C, parting": 2.92}, "bader_charge_of_the_gas's_atoms_at_its_end_e": -0.89, "reaction_energy_eV": {"r²SCAN+rVV10": -1.25, "rev-vdW-DF2": -0.82, "optB88-vdW": -1.05, "spread": "0.43 eV (34%)"}, "vibrations": "calculated", "log10_prefactor_per_second_at_250_C": 13.0, "notes_on_the_results": {"doubts": ["By r²SCAN+rVV10 at 250 °C its product mostly falls back, so its rate rests on the assumed further step, and would be higher if that is quicker.", "Its reaction energy is that of a lower form of the product, to which no way was calculated."]}}, "other_reactions": [{"equation": "InMe₃ → C₃H₈In* + H*, by C–H scission, with the H going to the face's N", "r²SCAN+rVV10": {"reaction_energy_eV": -0.22}, "notes_on_the_results": {"doubts": ["At 250 °C its product mostly falls back."]}}, {"equation": "InMe₃ → C₃H₈In* + H*, by C–H scission, on the face's metal atoms", "r²SCAN+rVV10": {"reaction_energy_eV": -0.53}}]}, "SiO₂": {"cell": "1.45 nm², 101 atoms before the gas, 1×1 k-points and 540 eV", "whole_molecule": {"held_by": "1 bond between its In and the face's O", "shortest_distances_Å": {"its In to the face's O": 2.47}, "bader_charge_of_the_bound_molecule_e": 0.03, "binding_energy_eV": {"r²SCAN+rVV10": -0.85, "rev-vdW-DF2": -0.62, "optB88-vdW": -0.82, "HSE06-D3(BJ)": -0.8, "ωB97M-V": -0.85, "spread": "0.23 eV (27%)"}, "vibrations": "calculated", "desorption": {"log10_prefactor_per_second_at_250_C": 17.9, "log10_rate_constant_per_second": {"r²SCAN+rVV10": [9.2, 10.9, 12.0], "rev-vdW-DF2": [11.9, "at once", "at once"], "optB88-vdW": [9.6, 11.2, 12.3], "HSE06-D3(BJ)": [9.8, 11.4, 12.4], "ωB97M-V": [9.2, 10.9, 12.0], "spread": [2.7, null, null]}}}, "fastest_reaction_by_r²SCAN+rVV10_at_250_C": {"equation": "O–H* + InMe₃ → O–InMe₂* + CH₄", "sort": "exchange of its Me with the face's O–H", "lengths_at_its_top_Å": {"O–H, parting": 1.18, "In–C, parting": 2.36, "H–C, forming": 1.48, "In–O, forming": 3.19}, "reaction_energy_with_the_by_product_in_the_gas_eV": {"r²SCAN+rVV10": -1.96, "rev-vdW-DF2": -1.82, "optB88-vdW": -2.0, "HSE06-D3(BJ)": -1.85, "ωB97M-V": -1.85, "spread": "0.18 eV (9%)"}, "desorption_barrier_of_the_by_product_eV": {"r²SCAN+rVV10": 0.15, "rev-vdW-DF2": 0.12, "optB88-vdW": 0.19, "HSE06-D3(BJ)": 0.16, "ωB97M-V": 0.16, "spread": "0.07 eV (47%)"}, "vibrations": "calculated", "log10_prefactor_per_second_at_250_C": 12.7}}}, "inhibitor_on_the_clean_surfaces": {"TiN(100)": {"cell": "1.16 nm², 104 atoms before the gas, 3×3 k-points and 510 eV", "whole_molecule": {"held_by": "1 bond between its S and the face's Ti", "shortest_distances_Å": {"its S to the face's Ti": 2.68}, "bader_charge_of_the_bound_molecule_e": -0.04, "binding_energy_eV": {"r²SCAN+rVV10": -1.06, "rev-vdW-DF2": -0.93, "optB88-vdW": -1.07, "spread": "0.14 eV (13%)"}, "vibrations": "calculated", "desorption": {"log10_prefactor_per_second_at_250_C": 17.6, "log10_rate_constant_per_second": {"r²SCAN+rVV10": [6.0, 8.3, 9.8], "rev-vdW-DF2": [7.6, 9.6, 10.8], "optB88-vdW": [5.9, 8.2, 9.7], "spread": [1.7, 1.4, 1.1]}}}, "fastest_reaction_by_r²SCAN+rVV10_at_250_C": {"equation": "BuSH → SBu* + H*, by S–H scission, with the H going to the face's N", "doubts": ["Some of these results are doubtful; see the notes after them."], "sort": "scission of its S–H bond at the face's N", "lengths_at_its_top_Å": {"S–H, parting": 1.55, "H–N, forming": 1.45}, "bader_charge_of_the_gas's_atoms_at_its_end_e": -0.27, "vibrations": "calculated and estimated", "log10_prefactor_per_second_at_250_C": 13.4, "notes_on_the_results": {"doubts": ["By r²SCAN+rVV10 at 250 °C its H could return within a second, so its rate holds only if that H is carried off."]}}, "other_reactions": [{"equation": "BuSH → SBu* + H*, by S–H scission, on the face's metal atoms"}, {"equation": "BuSH → SH* + C₄H₉*"}]}, "SiO₂": {"cell": "1.45 nm², 101 atoms before the gas, 1×1 k-points and 540 eV", "whole_molecule": {"held_by": "2 hydrogen bonds between its S and the face's H", "shortest_distances_Å": {"its S to the face's H": 2.17}, "bader_charge_of_the_bound_molecule_e": 0.09, "binding_energy_eV": {"r²SCAN+rVV10": -0.94, "rev-vdW-DF2": -0.9, "optB88-vdW": -1.14, "HSE06-D3(BJ)": -1.03, "ωB97M-V": -0.94, "spread": "0.24 eV (26%)"}, "vibrations": "calculated", "desorption": {"log10_prefactor_per_second_at_250_C": 17.4, "log10_rate_constant_per_second": {"r²SCAN+rVV10": [7.6, 9.5, 10.8], "rev-vdW-DF2": [8.1, 9.9, 11.1], "optB88-vdW": [5.2, 7.5, 9.1], "HSE06-D3(BJ)": [6.5, 8.6, 10.0], "ωB97M-V": [7.6, 9.5, 10.8], "spread": [2.9, 2.4, 2.0]}}}, "fastest_reaction_by_r²SCAN+rVV10_at_250_C": {"equation": "OH* + BuSH → SBu* + H₂O", "sort": "condensation of its S–H with the face's O–H group", "lengths_at_its_top_Å": {"S–H, parting": 1.68, "Si–O, parting": 1.74, "H–O, forming": 1.16, "Si–S, forming": 2.47}, "desorption_barrier_of_the_by_product_eV": {"r²SCAN+rVV10": 0.2, "rev-vdW-DF2": 0.06, "optB88-vdW": 0.13, "HSE06-D3(BJ)": 0.06, "ωB97M-V": 0.17, "spread": "0.14 eV (70%)"}, "vibrations": "calculated", "log10_prefactor_per_second_at_250_C": 11.9}, "other_reactions": [{"equation": "BuSH → SBu* + H*, by S–H scission, opening one of the face's Si–O bonds", "notes_on_the_results": {"doubts": ["At 250 °C its product mostly falls back.", "A path with a saddle 0.12 eV lower was passed over, for its poorer product or its other stages."]}}]}}, "inhibitor_layers": {"TiN(100)": {"form": "a layer of C₄H₉S from BuSH, held by S–Ti bonds (BuSH → C₄H₉S* + ½ H₂)", "doubts": ["Some of these results are doubtful; see the notes after them."], "molecules_in_the_cell": 10, "molecules_per_nm2": 5.6, "height_Å": 7.6, "bonds_to_the_face": {"S–Ti": {"for_each_molecule": 1.8, "mean_Å": 2.59}}, "share_of_the_face_hidden_from_above": 1.0, "widest_opening_from_above_Å": 0.1, "widest_opening_with_one_missing_Å": 0.3, "energy_of_adding_the_first_eV": {"r²SCAN+rVV10": -1.57, "rev-vdW-DF2": -1.33, "optB88-vdW": -1.49, "spread": "0.24 eV (15%)"}, "loss_by_heat": {"equation": "C₄H₉S* → C₄H₉* + S*", "doubts": ["Like thiolates on this face pass their alkyl to a neighbour's S, over far lower tops. No such path was calculated here, so the layer may go sooner than this.", "Some of these results are doubtful; see the notes after them."], "reaction_energy_eV": {"r²SCAN+rVV10": 2.25, "rev-vdW-DF2": 2.47, "optB88-vdW": 2.38, "spread": "0.22 eV (10%)"}, "vibrations": "calculated and estimated", "notes_on_the_results": {"doubts": ["By r²SCAN+rVV10 at 250 °C its product mostly falls back, so its rate of crossing is an upper limit on its decomposing by this path.", "A stretch of its way has no located saddle, and a higher one may lie there.", "In C₄H₉S* → C₄H₉* + S* nothing was followed to the gas. Its products lie where the path ended, which may be far above their lowest places. So the molecule may decompose nearly as fast as it crosses that top.", "The layer is crowded, in that its weakest molecule gains up to 0.6 eV less than a lone one in r²SCAN+rVV10. Any one molecule's loss can relieve that, so a fast loss may only thin the layer."]}}, "loss_by_H₂O": {"equation": "C₄H₉S* + H₂O → BuSH + OH*", "doubts": ["Some of these results are doubtful; see the notes after them."], "reaction_energy_with_the_by_product_in_the_gas_eV": {"r²SCAN+rVV10": 0.36, "rev-vdW-DF2": 0.4, "optB88-vdW": 0.53, "spread": "0.17 eV (47%)"}, "vibrations": "calculated", "log10_rate_per_molecule_per_second": {"r²SCAN+rVV10": [4.9], "rev-vdW-DF2": [4.6, 4.9, 4.6], "optB88-vdW": [3.1, 4.0, 4.5]}, "notes_on_the_results": {"doubts": ["This is of H₂O's binding. The face has rearranged under the bound molecule, in that 1 of its Ti–S bonds parted. The binding includes that, and no barrier to it was searched for.", "The layer is crowded, in that its weakest molecule gains up to 0.6 eV less than a lone one in r²SCAN+rVV10. Any one molecule's loss can relieve that, so a fast loss may only thin the layer."]}}, "notes_on_the_results": {"doubts": ["The program warned of the cell with 8 molecules (density in vacuum).", "The program warned of the cell with 10 molecules (density in vacuum).", "The program warned of the cell with 11 molecules (density in vacuum)."]}}, "SiO₂": {"form": "a layer of C₄H₉S from BuSH, held by S–Si bonds, in place of some of the face's OH (BuSH + OH* → C₄H₉S* + H₂O)", "molecules_in_the_cell": 5, "molecules_per_nm2": 3.4, "height_Å": 3.5, "bonds_to_the_face": {"S–Si": {"for_each_molecule": 1.0, "mean_Å": 2.11}}, "share_of_the_face_hidden_from_above": 0.94, "widest_opening_from_above_Å": 1.6, "widest_opening_with_one_missing_Å": 2.4, "face's_protons_left_in_the_cell": {"O–H": 1}, "energy_of_adding_the_first_eV": {"r²SCAN+rVV10": 0.24, "rev-vdW-DF2": 0.19, "optB88-vdW": 0.06, "HSE06-D3(BJ)": 0.06, "ωB97M-V": 0.2, "spread": "0.18 eV (75%)"}, "notes_on_the_results": {"doubts": ["By r²SCAN+rVV10 this form wouldn't be taken up in 100 s at 100 Pa and then stay for a second, between 100 and 300 °C, so the layer may not form.", "At 200 °C, with the inhibitor at 100 Pa and what it gives off at 0.1 Pa, this layer's free energy is about 1.7 eV a cell above that of the clean face, by r²SCAN+rVV10 and a lone molecule's thermal terms. So it would fill only with more of the inhibitor, or less of that gas."]}}}, "precursor_on_a_full_layer": {"TiN(100)": {"cell": "1.78 nm², with 300 atoms in the slab and its layer, 2×2 k-points and a cutoff of 510 eV", "not_searched": ["The clean face's reaction InMe₃ → C₃H₈In* + H*, by C–H scission, with the H going to the face's N wasn't searched here.", "The products of scission of its In–Me bond didn't keep their bonds as DFT relaxed them.", "The products of scission of one of its C–H bonds on the face's metal atoms didn't keep their bonds as DFT relaxed them."], "whole_molecule": {"held_by": "no bond or hydrogen bond, going by distances", "shortest_distances_Å": {"its In to an inhibitor's H": 2.54}, "height_of_its_In_above_the_undisturbed_layer's_highest_heavy_atom_Å": 2.9, "bader_charge_of_the_bound_molecule_e": -0.01, "binding_energy_eV": {"r²SCAN+rVV10": -0.42, "rev-vdW-DF2": -0.33, "optB88-vdW": -0.49, "spread": "0.16 eV (38%)"}, "vibrations": "estimated", "desorption": {"log10_rate_constant_per_second": {"r²SCAN+rVV10": [12.7, "at once", "at once"], "rev-vdW-DF2": ["at once", "at once", "at once"], "optB88-vdW": [11.8, 12.7, "at once"]}}}, "notes_on_the_results": {"doubts": ["The search met a form of the layer that lies 0.61 eV below the one that it was given, and its energies count from that."]}}, "SiO₂": "It wasn't calculated, since this layer isn't shown to stay at any of these temperatures, by any of the methods."}, "precursor_on_a_layer_with_one_molecule_missing": {"TiN(100)": {"cell": "1.78 nm², with 286 atoms in the slab and its layer, 2×2 k-points and a cutoff of 510 eV", "not_searched": ["The clean face's reaction InMe₃ → C₃H₈In* + H*, by C–H scission, with the H going to the face's N wasn't searched here."], "whole_molecule": {"held_by": "no bond or hydrogen bond, going by distances", "shortest_distances_Å": {"its In to an inhibitor's H": 2.85}, "height_of_its_In_above_the_undisturbed_layer's_highest_heavy_atom_Å": 1.8, "bader_charge_of_the_bound_molecule_e": 0.01, "binding_energy_eV": {"r²SCAN+rVV10": -0.45, "rev-vdW-DF2": -0.39, "optB88-vdW": -0.57, "spread": "0.18 eV (40%)"}, "vibrations": "estimated", "desorption": {"log10_rate_constant_per_second": {"r²SCAN+rVV10": [12.3, "at once", "at once"], "rev-vdW-DF2": ["at once", "at once", "at once"], "optB88-vdW": [10.9, 11.9, 12.6]}}}, "notes_on_the_results": {"doubts": ["The search met a form of the layer that lies 0.19 eV below the one that it was given, and its energies count from that."]}}, "SiO₂": "It wasn't calculated, since this layer isn't shown to stay at any of these temperatures, by any of the methods."}, "comparison": {"about": "These are calculated steps on ideal slabs, and no forecast of whether or where a film grows, even where the methods agree. A rule that we built on such steps called 22 of 50 published cases of selective deposition rightly (44%), where always saying “no selectivity” gets 25. What follows comes from the same states as the rates above. The precursor's uptake is how often an empty site gains it for at least a second. Where the bound molecule stays that long, every collision is assumed to count, less any that a calculated saddle before that state turns back. Otherwise it's the collisions times the chance of its likeliest reaction that leaves its central atom there. It has a range where a product can fall back or carry that atom off, or where the whole molecule, if it ignored its neighbours, would fill most sites but leaves within a second, as the further step that uses that state up takes a second or no time. Where r²SCAN+rVV10 has a by-product leave within that second, its calculated exit is the further step, and gives no range. By our own criterion the inhibitor stays where a lone molecule takes the layer's form within 100 s at 100 Pa, and then can't return to the gas within a second. A form that loses an H to a metal, or an acidic one to a bare metallic nitride's N or a metal's adsorbed O (whose hop to the metal is assumed), stays instead unless it's over 0.2 eV uphill in free energy, with that H adsorbed or gone as H₂ at 0.1 Pa, and always where we lack the H's energy. The layer is then taken to be complete, unless heat removes one of its molecules, or takes one over the top of a scission on a metal (other than a β hydrogen's), within a second, which may only thin it, and the precursor then has no rate. Nor has it where a form that wouldn't last crosses such a top, or loses one of two fragments other than H, sooner than it returns to the gas. Otherwise, where no form stays the surface is taken to be clean, though a few molecules may still break there, and where only another form does, whose layer wasn't calculated, the precursor has no rate. A layer is full by our own cut-off on what a further molecule gains, and a missing molecule's site is as it was before the inhibitor came. Further bonds, cross-links and reactions of a molecule's leftover ligands are left out, and only a few sorts of loss were searched. A form that has given off a by-product is assumed not to return, though on a hydroxylated oxide it might, by taking a neighbouring OH's proton.", "the_inhibitor's_fate": {"TiN(100)": {"note": "These leave out a possible way of decomposing, which wasn't searched.", "r²SCAN+rVV10": ["stays", "stays", "stays"], "rev-vdW-DF2": ["stays", "stays", "stays"], "optB88-vdW": ["stays", "stays", "stays"]}, "SiO₂": {"r²SCAN+rVV10": ["reacts too slowly to stay", "reacts too slowly to stay", "reacts too slowly to stay"], "rev-vdW-DF2": ["reacts too slowly to stay", "reacts too slowly to stay", "reacts too slowly to stay"], "optB88-vdW": ["reacts too slowly to stay", "reacts too slowly to stay", "reacts too slowly to stay"], "HSE06-D3(BJ)": ["reacts too slowly to stay", "reacts too slowly to stay", "reacts too slowly to stay"], "ωB97M-V": ["reacts too slowly to stay", "reacts too slowly to stay", "reacts too slowly to stay"]}}, "log10_of_the_precursor's_uptake_on_TiN(100)_over_that_on_SiO₂": {"without the inhibitor": {"r²SCAN+rVV10": ["-4.1 to 0.0", "-6.8 to 0.1", "-7.6 to 0.4"], "rev-vdW-DF2": ["-9.2 to -0.3", "-10.4 to -0.6", "-9.6 to -0.5"], "optB88-vdW": ["-6.5 to 0.0", "-8.8 to -0.1", "-9.5 to -0.3"], "spread": [5.1, 3.6, 2.0]}}, "at_250_C": {"the inhibitor": "By r²SCAN+rVV10, on TiN(100) the inhibitor stays, and on SiO₂ it reacts too slowly to stay. On TiN(100) the layer's form lasts only if the H that it loses is carried off. On TiN(100) H₂O removes a better-held molecule of the layer in about 10^-5 s (C₄H₉S* + H₂O → BuSH + OH*, +0.4 eV), which may only thin it, as it's crowded. What that leaves can differ from the calculated gap. On TiN(100) the layer may decompose far sooner than calculated, by a scission that wasn't searched.", "without the inhibitor": "By r²SCAN+rVV10, on TiN(100) the precursor is taken up by reacting (InMe₃ → InMe₂* + Me*), at about 10^-3 s⁻¹, or at about 10^4 s⁻¹ if that product, which can fall back, is used up at once. On SiO₂ the precursor is taken up by reacting (O–H* + InMe₃ → O–InMe₂* + CH₄), at about 10^4 s⁻¹. Its calculated uptake is left undecided between the two by all 3 methods."}}, "run_times": {"about": "Measured hours of all the calculations that this pair draws on, most of which other records share. A card is a GPU.", "programs": ["dft", "dft", "PET-MAD-S 1.6.0", "simple-dftd3 1.7"], "r²SCAN+rVV10": {"core_hours": 2023.38}, "rev-vdW-DF2": {"core_hours": 212.74}, "optB88-vdW": {"core_hours": 230.78}, "HSE06-D3(BJ)": {"core_hours": 7.25, "card_hours": 0.09}, "ωB97M-V": {"core_hours": 18.57, "card_hours": 0.16}, "searches, and other runs": {"core_hours": 1064.9, "card_hours": 0.23}}}